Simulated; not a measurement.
{"formula": "K2H2S", "space_group": "I4/mmm", "property": "band gap", "method": {"name": "HSE06, without phonons or spin–orbit coupling, but for the values that name the coupling", "program": "dft", "known_error": "In our tests on crystals other than halides to which it gave 4 to 6 eV, HSE06 missed 14 measured band gaps by 0.4 eV on average, nearly always too narrow, and 28 edges of absorption by as much, either way."}, "notes": ["HSE06's band edges were sought on its k-mesh, at points where the ground state's bands lie at or near their edges, and where its own levels pointed to a narrower gap. So a place that symmetry doesn't fix is usually taken from those bands, and is only rough.", "Coordinates of k are in the reciprocal axes of the conventional cell."], "values": {"band_gap_eV": 4.55, "gap_type": "indirect", "valence_top_at": "zone-boundary point k = (0.5, 0.5, 0.5)", "conduction_bottom_at": "near k = (0, 0, 0.46)", "least_direct_gap_eV": 4.79, "least_direct_gap_at": "near k = (0, 0, 0.46)", "band_gap_with_spin_orbit_eV": 4.55}, "structure": {"cell": {"a": 5.358, "c": 7.142}, "sites": [["K", "4d", 0, 0.5, 0.25], ["H", "4e", 0, 0, 0.4473], ["S", "2a", 0, 0, 0]], "relaxed_in": "r²SCAN", "starting_structure": "a calculated one from the Alexandria database"}, "ground_state": {"method": "r²SCAN", "program": "dft", "energy_above_hull_meV_per_atom": 0, "band_gap_eV": 3.92, "magnetic_order": "none"}, "notes_on_the_results": {"notes": ["Spin–orbit coupling doesn't change the gap in r²SCAN on this structure, and so is taken not to change HSE06's."]}, "run_times": {"this_property": ["HSE06 single point with band energies (5 atoms, 75 k-points, bands at 6 k-points): 9 s on 16 vCPUs (Intel Xeon).", "r²SCAN+SOC single point with band energies (5 atoms, 5×5×5 k-mesh, with a search for the band edges over many further k-points): 5 s on 16 vCPUs (Intel Xeon).", "Together these used 3.7 vCPU-minutes.", "Of these, the runs added for a study of the band edges with spin–orbit coupling (methods run: r²SCAN+SOC) used 80 vCPU-seconds.", "A calculation may also rest on runs that weren't added for it."]}}